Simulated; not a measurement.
{"material": "amorphous Zr₀.₇Y₀.₃O₁.₈₅ on 4H-SiC", "family": "amorphous insulators on GaN and silicon carbide", "design": {"channel": "4H-SiC", "host": "Zr", "guest": "Y", "share": 0.3, "nitrogen": 0}, "what": "one periodic stack of amorphous Zr₀.₇Y₀.₃O₁.₈₅ and 4H-SiC(0001), with two interfaces", "formula": "Y10Zr23C120H24O73Si120", "method": "Quenched from the melt with the learned potential PET-MAD, and partly relaxed in r²SCAN with the channel's inner planes held. The barriers use this stack's line-up, HSE06 edges for the channel, and dielectric-dependent PBE0 edges for the vibrating glass. The channel is two mirrored halves, whose backs are capped with hydrogen and face each other across a gap.", "check_against_measurements": {"summary": "Barriers for holes were compared with 18 photoemission values from three groups, mostly of simple oxides on GaN. A change of insulator within one group's values was 0.63 eV off, against 1.03 eV for predicting no change, but among the metal oxides alone it was hardly better than predicting no change. Barriers for electrons failed the same check (1.6 eV off, no better than no change), and oxynitrides, the interface's own dipole and the other properties are unchecked.", "properties": {"barrier for holes": {"bar": "missed, with an error in a change of 0.63 eV, where 0.5 was allowed and predicting no change gives 1.03", "least_change_taken_as_resolved": "0.65 eV"}}, "failed": {"barrier for electrons": "an error in a change of 1.63 eV, against a bar of 0.50 and 1.60 for predicting no change"}}, "caveats": ["The hybrid's gaps of these glasses can miss those of real films by about 2 eV either way. Silica's is 9.9 eV against a measured 8.9 (Afanas'ev and Stesmans, 2000), and MgO's barriers on GaN are 2.3 eV for holes and 0.1 for electrons, against a measured 1.2 and 2.8 (Supardan and colleagues, 2019)."], "caution": "Some of these results are doubtful; see the notes after them.", "quench_ps": 13.8, "barriers_ev": {"electrons": 0.319, "holes": 2.321}, "r2scan_gap_at_one_k_point_ev": 2.772, "largest_force_left_ev_angstrom": 0.097, "structure_from_learned_potential": {"lattice_angstrom": [[9.228, 5.328, 0.0], [-9.228, 5.328, 0.0], [0.0, 0.0, 44.196]], "sites_fractional": [["Si", 0.0015, 0.5025, 0.6198], ["Si", 0.1615, 0.8334, 0.6207], ["Si", 0.9993, 0.0009, 0.6204], ["Si", 0.1624, 0.3311, 0.6206], ["Si", 0.3333, 0.6696, 0.6207], ["Si", 0.3333, 0.1716, 0.6212], ["Si", 0.4992, 0.5031, 0.6198], ["Si", 0.6658, 0.8327, 0.6184], ["Si", 0.501, 0.9986, 0.6211], ["Si", 0.6625, 0.3342, 0.6203], ["Si", 0.8292, 0.6634, 0.6194], ["Si", 0.8296, 0.1697, 0.6206], ["C", 0.1667, 0.6693, 0.606], ["C", 0.3328, 0.0016, 0.6081], ["C", 0.1657, 0.1671, 0.6061], ["C", 0.3296, 0.5002, 0.607], ["C", 0.4985, 0.8336, 0.6054], ["C", 0.4982, 0.3353, 0.6057], ["C", 0.6651, 0.6664, 0.6048], ["C", 0.8335, 0.0037, 0.6066], ["C", 0.6635, 0.1673, 0.6062], ["C", 0.8323, 0.4977, 0.6061], ["C", 0.9969, 0.8337, 0.6058], ["C", 0.9982, 0.3339, 0.6061], ["Si", 0.1668, 0.6673, 0.5633], ["Si", 0.3333, 0.0003, 0.564], ["Si", 0.1666, 0.1668, 0.5633], ["Si", 0.3324, 0.5, 0.5636], ["Si", 0.4993, 0.8333, 0.563], ["Si", 0.4996, 0.3335, 0.5632], ["Si", 0.6663, 0.6664, 0.5627], ["Si", 0.8338, 0.001, 0.5634], ["Si", 0.666, 0.1667, 0.5633], ["Si", 0.8331, 0.4993, 0.5632], ["Si", 0.9995, 0.8335, 0.5632], ["Si", 0.9996, 0.3333, 0.5633], ["C", 0.1667, 0.5, 0.549], ["C", 0.3333, 0.8333, 0.549], ["C", 0.1667, 1.0, 0.549], ["C", 0.3333, 0.3333, 0.549], ["C", 0.5, 0.6667, 0.549], ["C", 0.5, 0.1667, 0.549], ["C", 0.6667, 0.5, 0.549], ["C", 0.8333, 0.8333, 0.549], ["C", 0.6667, 1.0, 0.549], ["C", 0.8333, 0.3333, 0.549], ["C", 0.0, 0.6667, 0.549], ["C", 0.0, 0.1667, 0.549], ["Si", 0.1667, 0.5, 0.5061], ["Si", 0.3333, 0.8333, 0.5061], ["Si", 0.1667, 1.0, 0.5061], ["Si", 0.3333, 0.3333, 0.5061], ["Si", 0.5, 0.6667, 0.5061], ["Si", 0.5, 0.1667, 0.5061], ["Si", 0.6667, 0.5, 0.5061], ["Si", 0.8333, 0.8333, 0.5061], ["Si", 0.6667, 1.0, 0.5061], ["Si", 0.8333, 0.3333, 0.5061], ["Si", 0.0, 0.6667, 0.5061], ["Si", 0.0, 0.1667, 0.5061], ["C", 0.1667, 0.6667, 0.4919], ["C", 0.3333, 0.0, 0.4919], ["C", 0.1667, 0.1667, 0.4919], ["C", 0.3333, 0.5, 0.4919], ["C", 0.5, 0.8333, 0.4919], ["C", 0.5, 0.3333, 0.4919], ["C", 0.6667, 0.6667, 0.4919], ["C", 0.8333, 0.0, 0.4919], ["C", 0.6667, 0.1667, 0.4919], ["C", 0.8333, 0.5, 0.4919], ["C", 0.0, 0.8333, 0.4919], ["C", 0.0, 0.3333, 0.4919], ["Si", 0.1667, 0.6667, 0.4491], ["Si", 0.3333, 0.0, 0.4491], ["Si", 0.1667, 0.1667, 0.4491], ["Si", 0.3333, 0.5, 0.4491], ["Si", 0.5, 0.8333, 0.4491], ["Si", 0.5, 0.3333, 0.4491], ["Si", 0.6667, 0.6667, 0.4491], ["Si", 0.8333, 0.0, 0.4491], ["Si", 0.6667, 0.1667, 0.4491], ["Si", 0.8333, 0.5, 0.4491], ["Si", 0.0, 0.8333, 0.4491], ["Si", 0.0, 0.3333, 0.4491], ["C", 1.0, 0.5, 0.435], ["C", 0.1667, 0.8333, 0.435], ["C", 0.0, 0.0, 0.435], ["C", 0.1667, 0.3333, 0.435], ["C", 0.3333, 0.6667, 0.435], ["C", 0.3333, 0.1667, 0.435], ["C", 0.5, 0.5, 0.435], ["C", 0.6667, 0.8333, 0.435], ["C", 0.5, 1.0, 0.435], ["C", 0.6667, 0.3333, 0.435], ["C", 0.8333, 0.6667, 0.435], ["C", 0.8333, 0.1667, 0.435], ["Si", 1.0, 0.5, 0.3922], ["Si", 0.1667, 0.8333, 0.3922], ["Si", 0.0, 0.0, 0.3922], ["Si", 0.1667, 0.3333, 0.3922], ["Si", 0.3333, 0.6667, 0.3922], ["Si", 0.3333, 0.1667, 0.3922], ["Si", 0.5, 0.5, 0.3922], ["Si", 0.6667, 0.8333, 0.3922], ["Si", 0.5, 1.0, 0.3922], ["Si", 0.6667, 0.3333, 0.3922], ["Si", 0.8333, 0.6667, 0.3922], ["Si", 0.8333, 0.1667, 0.3922], ["C", 0.1667, 0.6667, 0.3779], ["C", 0.3333, 0.0, 0.3779], ["C", 0.1667, 0.1667, 0.3779], ["C", 0.3333, 0.5, 0.3779], ["C", 0.5, 0.8333, 0.3779], ["C", 0.5, 0.3333, 0.3779], ["C", 0.6667, 0.6667, 0.3779], ["C", 0.8333, 0.0, 0.3779], ["C", 0.6667, 0.1667, 0.3779], ["C", 0.8333, 0.5, 0.3779], ["C", 0.0, 0.8333, 0.3779], ["C", 0.0, 0.3333, 0.3779], ["H", 0.1667, 0.6667, 0.3537], ["H", 0.3333, 0.0, 0.3537], ["H", 0.1667, 0.1667, 0.3537], ["H", 0.3333, 0.5, 0.3537], ["H", 0.5, 0.8333, 0.3537], ["H", 0.5, 0.3333, 0.3537], ["H", 0.6667, 0.6667, 0.3537], ["H", 0.8333, 0.0, 0.3537], ["H", 0.6667, 0.1667, 0.3537], ["H", 0.8333, 0.5, 0.3537], ["H", 0.0, 0.8333, 0.3537], ["H", 0.0, 0.3333, 0.3537], ["Si", 0.0063, 0.5065, 0.9996], ["Si", 0.1707, 0.8371, 0.9993], ["Si", 0.004, 0.003, 0.0003], ["Si", 0.172, 0.3369, 0.0013], ["Si", 0.3389, 0.6738, 0.9995], ["Si", 0.3356, 0.1678, 0.9999], ["Si", 0.5056, 0.5087, 0.0008], ["Si", 0.6718, 0.8381, 0.0002], ["Si", 0.5059, 0.0045, 0.9982], ["Si", 0.6671, 0.3371, 0.9992], ["Si", 0.8374, 0.6691, 0.0006], ["Si", 0.8435, 0.1692, 0.9995], ["C", 0.1705, 0.6713, 0.014], ["C", 0.3375, 0.0027, 0.0135], ["C", 0.1707, 0.169, 0.0146], ["C", 0.338, 0.5054, 0.0142], ["C", 0.5052, 0.8387, 0.0138], ["C", 0.5016, 0.3371, 0.0137], ["C", 0.6719, 0.671, 0.0147], ["C", 0.8376, 0.0026, 0.0146], ["C", 0.6731, 0.1717, 0.0125], ["C", 0.8359, 0.5013, 0.0136], ["C", 0.0036, 0.8355, 0.014], ["C", 0.0052, 0.3389, 0.0141], ["Si", 0.1673, 0.6675, 0.0568], ["Si", 0.3339, 0.0001, 0.0565], ["Si", 0.1674, 0.1669, 0.0571], ["Si", 0.3342, 0.5011, 0.057], ["Si", 0.5008, 0.8345, 0.0566], ["Si", 0.5001, 0.3338, 0.0568], ["Si", 0.6676, 0.6675, 0.0572], ["Si", 0.8338, 0.0004, 0.057], ["Si", 0.6679, 0.1675, 0.0562], ["Si", 0.8337, 0.4998, 0.0568], ["Si", 0.0006, 0.8336, 0.0569], ["Si", 0.0006, 0.3344, 0.0569], ["C", 0.1667, 0.5, 0.0711], ["C", 0.3333, 0.8333, 0.0711], ["C", 0.1667, 1.0, 0.0711], ["C", 0.3333, 0.3333, 0.0711], ["C", 0.5, 0.6667, 0.0711], ["C", 0.5, 0.1667, 0.0711], ["C", 0.6667, 0.5, 0.0711], ["C", 0.8333, 0.8333, 0.0711], ["C", 0.6667, 1.0, 0.0711], ["C", 0.8333, 0.3333, 0.0711], ["C", 0.0, 0.6667, 0.0711], ["C", 0.0, 0.1667, 0.0711], ["Si", 0.1667, 0.5, 0.1139], ["Si", 0.3333, 0.8333, 0.1139], ["Si", 0.1667, 1.0, 0.1139], ["Si", 0.3333, 0.3333, 0.1139], ["Si", 0.5, 0.6667, 0.1139], ["Si", 0.5, 0.1667, 0.1139], ["Si", 0.6667, 0.5, 0.1139], ["Si", 0.8333, 0.8333, 0.1139], ["Si", 0.6667, 1.0, 0.1139], ["Si", 0.8333, 0.3333, 0.1139], ["Si", 0.0, 0.6667, 0.1139], ["Si", 0.0, 0.1667, 0.1139], ["C", 0.1667, 0.6667, 0.1282], ["C", 0.3333, 0.0, 0.1282], ["C", 0.1667, 0.1667, 0.1282], ["C", 0.3333, 0.5, 0.1282], ["C", 0.5, 0.8333, 0.1282], ["C", 0.5, 0.3333, 0.1282], ["C", 0.6667, 0.6667, 0.1282], ["C", 0.8333, 0.0, 0.1282], ["C", 0.6667, 0.1667, 0.1282], ["C", 0.8333, 0.5, 0.1282], ["C", 0.0, 0.8333, 0.1282], ["C", 0.0, 0.3333, 0.1282], ["Si", 0.1667, 0.6667, 0.1709], ["Si", 0.3333, 0.0, 0.1709], ["Si", 0.1667, 0.1667, 0.1709], ["Si", 0.3333, 0.5, 0.1709], ["Si", 0.5, 0.8333, 0.1709], ["Si", 0.5, 0.3333, 0.1709], ["Si", 0.6667, 0.6667, 0.1709], ["Si", 0.8333, 0.0, 0.1709], ["Si", 0.6667, 0.1667, 0.1709], ["Si", 0.8333, 0.5, 0.1709], ["Si", 0.0, 0.8333, 0.1709], ["Si", 0.0, 0.3333, 0.1709], ["C", 1.0, 0.5, 0.185], ["C", 0.1667, 0.8333, 0.185], ["C", 0.0, 0.0, 0.185], ["C", 0.1667, 0.3333, 0.185], ["C", 0.3333, 0.6667, 0.185], ["C", 0.3333, 0.1667, 0.185], ["C", 0.5, 0.5, 0.185], ["C", 0.6667, 0.8333, 0.185], ["C", 0.5, 1.0, 0.185], ["C", 0.6667, 0.3333, 0.185], ["C", 0.8333, 0.6667, 0.185], ["C", 0.8333, 0.1667, 0.185], ["Si", 1.0, 0.5, 0.2279], ["Si", 0.1667, 0.8333, 0.2279], ["Si", 0.0, 0.0, 0.2279], ["Si", 0.1667, 0.3333, 0.2279], ["Si", 0.3333, 0.6667, 0.2279], ["Si", 0.3333, 0.1667, 0.2279], ["Si", 0.5, 0.5, 0.2279], ["Si", 0.6667, 0.8333, 0.2279], ["Si", 0.5, 1.0, 0.2279], ["Si", 0.6667, 0.3333, 0.2279], ["Si", 0.8333, 0.6667, 0.2279], ["Si", 0.8333, 0.1667, 0.2279], ["C", 0.1667, 0.6667, 0.2422], ["C", 0.3333, 0.0, 0.2422], ["C", 0.1667, 0.1667, 0.2422], ["C", 0.3333, 0.5, 0.2422], ["C", 0.5, 0.8333, 0.2422], ["C", 0.5, 0.3333, 0.2422], ["C", 0.6667, 0.6667, 0.2422], ["C", 0.8333, 0.0, 0.2422], ["C", 0.6667, 0.1667, 0.2422], ["C", 0.8333, 0.5, 0.2422], ["C", 0.0, 0.8333, 0.2422], ["C", 0.0, 0.3333, 0.2422], ["H", 0.1667, 0.6667, 0.2664], ["H", 0.3333, 0.0, 0.2664], ["H", 0.1667, 0.1667, 0.2664], ["H", 0.3333, 0.5, 0.2664], ["H", 0.5, 0.8333, 0.2664], ["H", 0.5, 0.3333, 0.2664], ["H", 0.6667, 0.6667, 0.2664], ["H", 0.8333, 0.0, 0.2664], ["H", 0.6667, 0.1667, 0.2664], ["H", 0.8333, 0.5, 0.2664], ["H", 0.0, 0.8333, 0.2664], ["H", 0.0, 0.3333, 0.2664], ["Zr", 0.9562, 0.9334, 0.875], ["O", 0.8219, 0.6509, 0.6555], ["O", 0.4754, 0.9334, 0.8908], ["O", 0.1463, 0.8211, 0.6578], ["O", 0.6545, 0.0855, 0.842], ["Y", 0.6531, 0.6787, 0.7493], ["O", 0.1428, 0.0424, 0.9048], ["O", 0.0065, 0.5169, 0.9618], ["O", 0.8967, 0.7763, 0.9097], ["Zr", 0.5358, 0.8135, 0.6891], ["O", 0.8397, 0.6671, 0.963], ["O", 0.1942, 0.747, 0.9038], ["O", 0.143, 0.3454, 0.7745], ["O", 0.7551, 0.2174, 0.8909], ["Zr", 0.0871, 0.8879, 0.7573], ["O", 0.6471, 0.7878, 0.8965], ["O", 0.0078, 0.1858, 0.7117], ["O", 0.1576, 0.0402, 0.7925], ["O", 0.1474, 0.504, 0.7112], ["O", 0.107, 0.9844, 0.7149], ["O", 0.8121, 0.4484, 0.8414], ["O", 0.7317, 0.8334, 0.7102], ["O", 0.644, 0.3266, 0.6577], ["Zr", 0.5287, 0.3943, 0.69], ["O", 0.4461, 0.9238, 0.8042], ["O", 0.0121, 0.0136, 0.9636], ["O", 0.4712, 0.2104, 0.9022], ["O", 0.0206, 0.5078, 0.6573], ["Zr", 0.2887, 0.2008, 0.8747], ["Y", 0.9839, 0.4269, 0.8691], ["Zr", 0.2805, 0.4681, 0.7413], ["Zr", 0.0595, 0.1634, 0.932], ["O", 0.5057, 0.0106, 0.9615], ["Zr", 0.6542, 0.9401, 0.8127], ["O", 0.2921, 0.3237, 0.9136], ["Zr", 0.6941, 0.0027, 0.8818], ["O", 0.5192, 0.5233, 0.9628], ["O", 0.1411, 0.312, 0.658], ["Y", 0.4177, 0.8407, 0.755], ["O", 0.8326, 0.0876, 0.7891], ["Y", 0.828, 0.3164, 0.9354], ["O", 0.5195, 0.9974, 0.6584], ["Y", 0.8223, 0.0259, 0.7415], ["O", 0.8849, 0.0458, 0.9045], ["O", 0.0081, 0.0026, 0.658], ["Y", 0.6086, 0.2435, 0.8585], ["O", 0.3519, 0.077, 0.8498], ["Y", 0.3516, 0.9752, 0.9281], ["O", 0.8044, 0.9549, 0.8472], ["Zr", 0.5386, 0.4443, 0.8053], ["Zr", 0.5324, 0.6124, 0.8679], ["O", 0.0185, 0.6924, 0.7825], ["O", 0.0468, 0.3523, 0.8296], ["O", 0.5865, 0.5253, 0.9058], ["O", 0.671, 0.6229, 0.832], ["Y", 0.0429, 0.1655, 0.808], ["Zr", 0.173, 0.6918, 0.6873], ["O", 0.6556, 0.3427, 0.9612], ["Zr", 0.3227, 0.7585, 0.865], ["O", 0.5097, 0.2164, 0.71], ["O", 0.6145, 0.8423, 0.7716], ["Y", 0.2451, 0.5135, 0.93], ["Zr", 0.7052, 0.7101, 0.9336], ["O", 0.3287, 0.3414, 0.7114], ["O", 0.3384, 0.6751, 0.9631], ["O", 0.824, 0.1881, 0.6581], ["O", 0.6268, 0.0057, 0.717], ["O", 0.3428, 0.1704, 0.9621], ["O", 0.914, 0.4125, 0.7725], ["Zr", 0.6354, 0.166, 0.6894], ["O", 0.0397, 0.344, 0.9118], ["O", 0.5076, 0.7684, 0.844], ["O", 0.9779, 0.8053, 0.8453], ["O", 0.4591, 0.6545, 0.7226], ["O", 0.1039, 0.1275, 0.8531], ["O", 0.4495, 0.4915, 0.7725], ["O", 0.331, 0.5888, 0.8828], ["O", 0.6957, 0.5348, 0.7176], ["Zr", 0.858, 0.5127, 0.7433], ["O", 0.5021, 0.5045, 0.6566], ["Zr", 0.99, 0.3364, 0.6869], ["O", 0.5233, 0.2509, 0.8047], ["O", 0.0117, 0.6904, 0.7194], ["Zr", 0.0074, 0.6862, 0.9303], ["O", 0.4275, 0.3924, 0.8484], ["O", 0.3045, 0.9618, 0.7603], ["O", 0.1745, 0.3346, 0.9643], ["O", 0.1673, 0.8364, 0.9618], ["Y", 0.9026, 0.8042, 0.6894], ["Zr", 0.4794, 0.3451, 0.9356], ["O", 0.8251, 0.3408, 0.7114], ["O", 0.6632, 0.8284, 0.6548], ["O", 0.339, 0.6846, 0.6582], ["Zr", 0.879, 0.6364, 0.8197], ["O", 0.6798, 0.8324, 0.9634], ["O", 0.9012, 0.5106, 0.9064], ["O", 0.1409, 0.6352, 0.8382], ["O", 0.3496, 0.8236, 0.7075], ["O", 0.8868, 0.8622, 0.7587], ["Zr", 0.3546, 0.0499, 0.8032], ["O", 0.8681, 0.1727, 0.9628], ["Zr", 0.1685, 0.1576, 0.6887], ["Zr", 0.0947, 0.5001, 0.7963], ["O", 0.264, 0.6234, 0.7691], ["O", 0.331, 0.1885, 0.6585], ["O", 0.7319, 0.5439, 0.7798]]}, "structure_after_r2scan": {"lattice_angstrom": [[9.228, 5.328, 0.0], [-9.228, 5.328, 0.0], [0.0, 0.0, 44.196]], "sites_fractional": [["Si", 0.9997, 0.4994, 0.6197], ["Si", 0.1601, 0.8303, 0.6206], ["Si", 0.9968, 0.9966, 0.6202], ["Si", 0.1604, 0.3275, 0.6206], ["Si", 0.3315, 0.6664, 0.6206], ["Si", 0.3313, 0.1684, 0.621], ["Si", 0.4978, 0.5004, 0.62], ["Si", 0.6639, 0.8301, 0.6187], ["Si", 0.4986, 0.9954, 0.6207], ["Si", 0.6605, 0.3309, 0.6202], ["Si", 0.8278, 0.6605, 0.6192], ["Si", 0.8274, 0.1664, 0.6203], ["C", 0.1653, 0.6666, 0.606], ["C", 0.331, 0.9989, 0.608], ["C", 0.1638, 0.1638, 0.6061], ["C", 0.3282, 0.4973, 0.6071], ["C", 0.4971, 0.8307, 0.6054], ["C", 0.4967, 0.3329, 0.6058], ["C", 0.6637, 0.6643, 0.6049], ["C", 0.8316, 0.0006, 0.6067], ["C", 0.6617, 0.1646, 0.606], ["C", 0.8307, 0.4949, 0.6061], ["C", 0.9957, 0.8307, 0.6057], ["C", 0.9967, 0.3311, 0.6061], ["Si", 0.1666, 0.6668, 0.5633], ["Si", 0.333, 0.9999, 0.564], ["Si", 0.1663, 0.1661, 0.5633], ["Si", 0.3322, 0.4994, 0.5636], ["Si", 0.4991, 0.8327, 0.563], ["Si", 0.4994, 0.3332, 0.5632], ["Si", 0.666, 0.666, 0.5628], ["Si", 0.8334, 0.0004, 0.5634], ["Si", 0.6657, 0.1663, 0.5633], ["Si", 0.8328, 0.4986, 0.5632], ["Si", 0.9993, 0.833, 0.5632], ["Si", 0.9994, 0.3328, 0.5632], ["C", 0.1667, 0.5, 0.549], ["C", 0.3333, 0.8333, 0.549], ["C", 0.1667, 1.0, 0.549], ["C", 0.3333, 0.3333, 0.549], ["C", 0.5, 0.6667, 0.549], ["C", 0.5, 0.1667, 0.549], ["C", 0.6667, 0.5, 0.549], ["C", 0.8333, 0.8333, 0.549], ["C", 0.6667, 1.0, 0.549], ["C", 0.8333, 0.3333, 0.549], ["C", 0.0, 0.6667, 0.549], ["C", 0.0, 0.1667, 0.549], ["Si", 0.1667, 0.5, 0.5061], ["Si", 0.3333, 0.8333, 0.5061], ["Si", 0.1667, 1.0, 0.5061], ["Si", 0.3333, 0.3333, 0.5061], ["Si", 0.5, 0.6667, 0.5061], ["Si", 0.5, 0.1667, 0.5061], ["Si", 0.6667, 0.5, 0.5061], ["Si", 0.8333, 0.8333, 0.5061], ["Si", 0.6667, 1.0, 0.5061], ["Si", 0.8333, 0.3333, 0.5061], ["Si", 0.0, 0.6667, 0.5061], ["Si", 0.0, 0.1667, 0.5061], ["C", 0.1667, 0.6667, 0.4919], ["C", 0.3333, 0.0, 0.4919], ["C", 0.1667, 0.1667, 0.4919], ["C", 0.3333, 0.5, 0.4919], ["C", 0.5, 0.8333, 0.4919], ["C", 0.5, 0.3333, 0.4919], ["C", 0.6667, 0.6667, 0.4919], ["C", 0.8333, 0.0, 0.4919], ["C", 0.6667, 0.1667, 0.4919], ["C", 0.8333, 0.5, 0.4919], ["C", 0.0, 0.8333, 0.4919], ["C", 0.0, 0.3333, 0.4919], ["Si", 0.1667, 0.6667, 0.4491], ["Si", 0.3333, 0.0, 0.4491], ["Si", 0.1667, 0.1667, 0.4491], ["Si", 0.3333, 0.5, 0.4491], ["Si", 0.5, 0.8333, 0.4491], ["Si", 0.5, 0.3333, 0.4491], ["Si", 0.6667, 0.6667, 0.4491], ["Si", 0.8333, 0.0, 0.4491], ["Si", 0.6667, 0.1667, 0.4491], ["Si", 0.8333, 0.5, 0.4491], ["Si", 0.0, 0.8333, 0.4491], ["Si", 0.0, 0.3333, 0.4491], ["C", 1.0, 0.5, 0.435], ["C", 0.1667, 0.8333, 0.435], ["C", 0.0, 0.0, 0.435], ["C", 0.1667, 0.3333, 0.435], ["C", 0.3333, 0.6667, 0.435], ["C", 0.3333, 0.1667, 0.435], ["C", 0.5, 0.5, 0.435], ["C", 0.6667, 0.8333, 0.435], ["C", 0.5, 1.0, 0.435], ["C", 0.6667, 0.3333, 0.435], ["C", 0.8333, 0.6667, 0.435], ["C", 0.8333, 0.1667, 0.435], ["Si", 1.0, 0.5, 0.3922], ["Si", 0.1667, 0.8333, 0.3922], ["Si", 0.0, 0.0, 0.3922], ["Si", 0.1667, 0.3333, 0.3922], ["Si", 0.3333, 0.6667, 0.3922], ["Si", 0.3333, 0.1667, 0.3922], ["Si", 0.5, 0.5, 0.3922], ["Si", 0.6667, 0.8333, 0.3922], ["Si", 0.5, 1.0, 0.3922], ["Si", 0.6667, 0.3333, 0.3922], ["Si", 0.8333, 0.6667, 0.3922], ["Si", 0.8333, 0.1667, 0.3922], ["C", 0.1667, 0.6667, 0.3779], ["C", 0.3333, 0.0, 0.3779], ["C", 0.1667, 0.1667, 0.3779], ["C", 0.3333, 0.5, 0.3779], ["C", 0.5, 0.8333, 0.3779], ["C", 0.5, 0.3333, 0.3779], ["C", 0.6667, 0.6667, 0.3779], ["C", 0.8333, 0.0, 0.3779], ["C", 0.6667, 0.1667, 0.3779], ["C", 0.8333, 0.5, 0.3779], ["C", 0.0, 0.8333, 0.3779], ["C", 0.0, 0.3333, 0.3779], ["H", 0.1667, 0.6667, 0.3537], ["H", 0.3333, 0.0, 0.3537], ["H", 0.1667, 0.1667, 0.3537], ["H", 0.3333, 0.5, 0.3537], ["H", 0.5, 0.8333, 0.3537], ["H", 0.5, 0.3333, 0.3537], ["H", 0.6667, 0.6667, 0.3537], ["H", 0.8333, 0.0, 0.3537], ["H", 0.6667, 0.1667, 0.3537], ["H", 0.8333, 0.5, 0.3537], ["H", 0.0, 0.8333, 0.3537], ["H", 0.0, 0.3333, 0.3537], ["Si", 0.0037, 0.5034, 0.9999], ["Si", 0.1694, 0.8346, 0.9993], ["Si", 0.0024, 0.001, 0.0005], ["Si", 0.1701, 0.3345, 0.0012], ["Si", 0.3363, 0.6707, 0.9992], ["Si", 0.3337, 0.1653, 0.0002], ["Si", 0.5033, 0.5054, 0.0006], ["Si", 0.6699, 0.8349, 0.9997], ["Si", 0.5048, 0.0024, 0.9984], ["Si", 0.666, 0.3347, 0.9995], ["Si", 0.8361, 0.6667, 0.0008], ["Si", 0.8418, 0.1665, 0.9996], ["C", 0.1689, 0.6689, 0.014], ["C", 0.3363, 0.0004, 0.0136], ["C", 0.1691, 0.1671, 0.0147], ["C", 0.3363, 0.5031, 0.0141], ["C", 0.5037, 0.836, 0.0135], ["C", 0.5004, 0.335, 0.0137], ["C", 0.6702, 0.6685, 0.0144], ["C", 0.8355, 0.9997, 0.0145], ["C", 0.672, 0.1695, 0.0126], ["C", 0.8343, 0.4994, 0.0139], ["C", 0.0027, 0.834, 0.0139], ["C", 0.0037, 0.3365, 0.0142], ["Si", 0.167, 0.667, 0.0567], ["Si", 0.3336, 0.9996, 0.0565], ["Si", 0.1671, 0.1665, 0.0571], ["Si", 0.3339, 0.5007, 0.0569], ["Si", 0.5006, 0.8339, 0.0564], ["Si", 0.4999, 0.3335, 0.0568], ["Si", 0.6672, 0.667, 0.0571], ["Si", 0.8333, 0.9998, 0.0569], ["Si", 0.6677, 0.1671, 0.0562], ["Si", 0.8333, 0.4994, 0.0568], ["Si", 0.0005, 0.8334, 0.0568], ["Si", 0.0004, 0.3341, 0.0569], ["C", 0.1667, 0.5, 0.0711], ["C", 0.3333, 0.8333, 0.0711], ["C", 0.1667, 1.0, 0.0711], ["C", 0.3333, 0.3333, 0.0711], ["C", 0.5, 0.6667, 0.0711], ["C", 0.5, 0.1667, 0.0711], ["C", 0.6667, 0.5, 0.0711], ["C", 0.8333, 0.8333, 0.0711], ["C", 0.6667, 1.0, 0.0711], ["C", 0.8333, 0.3333, 0.0711], ["C", 0.0, 0.6667, 0.0711], ["C", 0.0, 0.1667, 0.0711], ["Si", 0.1667, 0.5, 0.1139], ["Si", 0.3333, 0.8333, 0.1139], ["Si", 0.1667, 1.0, 0.1139], ["Si", 0.3333, 0.3333, 0.1139], ["Si", 0.5, 0.6667, 0.1139], ["Si", 0.5, 0.1667, 0.1139], ["Si", 0.6667, 0.5, 0.1139], ["Si", 0.8333, 0.8333, 0.1139], ["Si", 0.6667, 1.0, 0.1139], ["Si", 0.8333, 0.3333, 0.1139], ["Si", 0.0, 0.6667, 0.1139], ["Si", 0.0, 0.1667, 0.1139], ["C", 0.1667, 0.6667, 0.1282], ["C", 0.3333, 0.0, 0.1282], ["C", 0.1667, 0.1667, 0.1282], ["C", 0.3333, 0.5, 0.1282], ["C", 0.5, 0.8333, 0.1282], ["C", 0.5, 0.3333, 0.1282], ["C", 0.6667, 0.6667, 0.1282], ["C", 0.8333, 0.0, 0.1282], ["C", 0.6667, 0.1667, 0.1282], ["C", 0.8333, 0.5, 0.1282], ["C", 0.0, 0.8333, 0.1282], ["C", 0.0, 0.3333, 0.1282], ["Si", 0.1667, 0.6667, 0.1709], ["Si", 0.3333, 0.0, 0.1709], ["Si", 0.1667, 0.1667, 0.1709], ["Si", 0.3333, 0.5, 0.1709], ["Si", 0.5, 0.8333, 0.1709], ["Si", 0.5, 0.3333, 0.1709], ["Si", 0.6667, 0.6667, 0.1709], ["Si", 0.8333, 0.0, 0.1709], ["Si", 0.6667, 0.1667, 0.1709], ["Si", 0.8333, 0.5, 0.1709], ["Si", 0.0, 0.8333, 0.1709], ["Si", 0.0, 0.3333, 0.1709], ["C", 1.0, 0.5, 0.185], ["C", 0.1667, 0.8333, 0.185], ["C", 0.0, 0.0, 0.185], ["C", 0.1667, 0.3333, 0.185], ["C", 0.3333, 0.6667, 0.185], ["C", 0.3333, 0.1667, 0.185], ["C", 0.5, 0.5, 0.185], ["C", 0.6667, 0.8333, 0.185], ["C", 0.5, 1.0, 0.185], ["C", 0.6667, 0.3333, 0.185], ["C", 0.8333, 0.6667, 0.185], ["C", 0.8333, 0.1667, 0.185], ["Si", 1.0, 0.5, 0.2279], ["Si", 0.1667, 0.8333, 0.2279], ["Si", 0.0, 0.0, 0.2279], ["Si", 0.1667, 0.3333, 0.2279], ["Si", 0.3333, 0.6667, 0.2279], ["Si", 0.3333, 0.1667, 0.2279], ["Si", 0.5, 0.5, 0.2279], ["Si", 0.6667, 0.8333, 0.2279], ["Si", 0.5, 1.0, 0.2279], ["Si", 0.6667, 0.3333, 0.2279], ["Si", 0.8333, 0.6667, 0.2279], ["Si", 0.8333, 0.1667, 0.2279], ["C", 0.1667, 0.6667, 0.2422], ["C", 0.3333, 0.0, 0.2422], ["C", 0.1667, 0.1667, 0.2422], ["C", 0.3333, 0.5, 0.2422], ["C", 0.5, 0.8333, 0.2422], ["C", 0.5, 0.3333, 0.2422], ["C", 0.6667, 0.6667, 0.2422], ["C", 0.8333, 0.0, 0.2422], ["C", 0.6667, 0.1667, 0.2422], ["C", 0.8333, 0.5, 0.2422], ["C", 0.0, 0.8333, 0.2422], ["C", 0.0, 0.3333, 0.2422], ["H", 0.1667, 0.6667, 0.2664], ["H", 0.3333, 0.0, 0.2664], ["H", 0.1667, 0.1667, 0.2664], ["H", 0.3333, 0.5, 0.2664], ["H", 0.5, 0.8333, 0.2664], ["H", 0.5, 0.3333, 0.2664], ["H", 0.6667, 0.6667, 0.2664], ["H", 0.8333, 0.0, 0.2664], ["H", 0.6667, 0.1667, 0.2664], ["H", 0.8333, 0.5, 0.2664], ["H", 0.0, 0.8333, 0.2664], ["H", 0.0, 0.3333, 0.2664], ["Zr", 0.9486, 0.9208, 0.8759], ["O", 0.8201, 0.6457, 0.6552], ["O", 0.4778, 0.9167, 0.8918], ["O", 0.145, 0.8164, 0.6578], ["O", 0.6445, 0.0734, 0.8416], ["Y", 0.641, 0.6624, 0.7496], ["O", 0.1371, 0.0313, 0.9052], ["O", 0.9995, 0.51, 0.9622], ["O", 0.9016, 0.7701, 0.9109], ["Zr", 0.528, 0.8, 0.6893], ["O", 0.838, 0.6621, 0.9631], ["O", 0.1934, 0.7311, 0.9036], ["O", 0.1266, 0.3211, 0.7749], ["O", 0.7525, 0.2103, 0.8899], ["Zr", 0.0771, 0.8729, 0.7573], ["O", 0.6708, 0.783, 0.8933], ["O", 0.0043, 0.1781, 0.7114], ["O", 0.146, 0.0226, 0.7928], ["O", 0.1407, 0.4947, 0.7112], ["O", 0.0968, 0.9736, 0.7153], ["O", 0.8073, 0.4394, 0.8405], ["O", 0.7206, 0.8165, 0.7107], ["O", 0.64, 0.3195, 0.6577], ["Zr", 0.5211, 0.3829, 0.6894], ["O", 0.4282, 0.8975, 0.8061], ["O", 0.0099, 0.0098, 0.9637], ["O", 0.4689, 0.1988, 0.9028], ["O", 0.018, 0.5019, 0.6573], ["Zr", 0.2842, 0.1854, 0.8754], ["Y", 0.9797, 0.4195, 0.8696], ["Zr", 0.2661, 0.4469, 0.7416], ["Zr", 0.0577, 0.158, 0.9323], ["O", 0.507, 0.0093, 0.9617], ["Zr", 0.6437, 0.927, 0.8123], ["O", 0.289, 0.3124, 0.9136], ["Zr", 0.6936, 0.9958, 0.8805], ["O", 0.514, 0.516, 0.9626], ["O", 0.1372, 0.3044, 0.6579], ["Y", 0.4004, 0.8144, 0.756], ["O", 0.8174, 0.0732, 0.7878], ["Y", 0.8232, 0.3079, 0.9351], ["O", 0.5137, 0.9908, 0.658], ["Y", 0.815, 0.0126, 0.7409], ["O", 0.8851, 0.0444, 0.9038], ["O", 0.0032, 0.9935, 0.6579], ["Y", 0.6028, 0.2345, 0.8578], ["O", 0.3458, 0.0583, 0.8511], ["Y", 0.3529, 0.9614, 0.928], ["O", 0.8087, 0.9568, 0.8451], ["Zr", 0.5281, 0.4224, 0.8038], ["Zr", 0.5359, 0.5999, 0.8674], ["O", 0.0069, 0.6793, 0.7824], ["O", 0.0277, 0.3271, 0.8306], ["O", 0.5847, 0.5178, 0.9063], ["O", 0.6605, 0.6093, 0.8291], ["Y", 0.0211, 0.1383, 0.8095], ["Zr", 0.1679, 0.6845, 0.687], ["O", 0.6547, 0.3381, 0.9615], ["Zr", 0.3252, 0.7462, 0.8641], ["O", 0.5062, 0.207, 0.7099], ["O", 0.6019, 0.8261, 0.7714], ["Y", 0.2516, 0.5077, 0.9297], ["Zr", 0.7067, 0.703, 0.9337], ["O", 0.3216, 0.3278, 0.7112], ["O", 0.3338, 0.6707, 0.9628], ["O", 0.8199, 0.1821, 0.6578], ["O", 0.6239, 0.9951, 0.7158], ["O", 0.3393, 0.1663, 0.9626], ["O", 0.9024, 0.3985, 0.7724], ["Zr", 0.63, 0.1552, 0.6888], ["O", 0.0402, 0.3429, 0.9122], ["O", 0.5122, 0.7595, 0.8446], ["O", 0.9621, 0.789, 0.8456], ["O", 0.446, 0.6387, 0.7232], ["O", 0.1023, 0.111, 0.853], ["O", 0.4347, 0.4693, 0.7719], ["O", 0.3404, 0.5806, 0.8827], ["O", 0.6884, 0.5239, 0.717], ["Zr", 0.8487, 0.4965, 0.742], ["O", 0.4994, 0.5006, 0.6569], ["Zr", 0.9869, 0.3282, 0.6862], ["O", 0.5094, 0.2274, 0.8044], ["O", 0.0042, 0.6789, 0.719], ["Zr", 0.0083, 0.6759, 0.9307], ["O", 0.4345, 0.3752, 0.8492], ["O", 0.292, 0.9399, 0.7614], ["O", 0.1734, 0.3306, 0.9642], ["O", 0.1672, 0.8314, 0.9617], ["Y", 0.8938, 0.7931, 0.6895], ["Zr", 0.4772, 0.3354, 0.9361], ["O", 0.8202, 0.3304, 0.7109], ["O", 0.6607, 0.825, 0.6553], ["O", 0.3352, 0.6787, 0.6582], ["Zr", 0.8653, 0.6242, 0.8185], ["O", 0.6773, 0.8257, 0.9627], ["O", 0.8932, 0.5018, 0.9065], ["O", 0.1435, 0.6153, 0.8386], ["O", 0.344, 0.8125, 0.708], ["O", 0.8751, 0.8456, 0.7594], ["Zr", 0.339, 0.0278, 0.8045], ["O", 0.8657, 0.1687, 0.9629], ["Zr", 0.1618, 0.1456, 0.6883], ["Zr", 0.0793, 0.4734, 0.7968], ["O", 0.2495, 0.5989, 0.77], ["O", 0.3285, 0.184, 0.6585], ["O", 0.718, 0.5218, 0.7785]]}, "definitions": "The barrier for holes is the channel's valence edge less the insulator's, and that for electrons is the insulator's conduction edge less the channel's. By our own rule, the glass's valence edge passes over one filled level for every 20 anions, which in oxides usually puts it 0.2 to 0.7 eV under the highest, and with nitrogen can put it further. Its conduction edge passes over up to as many empty levels that are spread over fewer than ten atoms.", "notes_on_the_results": {"known_limit": "Against 12 measured cases on GaN and SiC, ten of this method's conduction edges were within about 0.8 eV, as often high as low. MgO's was about 3 eV too low, and that of an oxide of Al and Ti 1.5 eV too high. So a change in the barrier for electrons between insulators was no better than predicting none. "}, "run_times": ["r²SCAN and HSE06 on the channel's crystal (8 atoms): 8 s on 16 vCPUs (Intel Xeon).", "melt, quench and vibrations of the glass with PET-MAD, 6 runs (97 atoms): 1,928 to 1,986 s each on 4 vCPUs (AMD EPYC).", "r²SCAN relaxation of the glass in the DFT code, 6 runs (97 atoms): 87 to 364 s each on 16 vCPUs (AMD EPYC, Intel Xeon).", "levels of the glass in the DFT code, once with HSE06 and twice with dielectric-dependent PBE0, 6 runs (97 atoms): 186 to 723 s each on 16 vCPUs (AMD EPYC, Intel Xeon).", "melt and quench of the insulator on the channel with PET-MAD, 10 runs (274 atoms): 1,029 to 2,319 s each on 16 vCPUs (AMD EPYC, Intel Xeon).", "r²SCAN relaxation of the stack in the DFT code, 10 runs (370 atoms): 165 to 379 s each on 16 vCPUs (AMD EPYC, Intel Xeon)."]}